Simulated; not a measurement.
{"formula": "LaRhIn5", "space_group": "P4/mmm", "property": "surface energy and work function", "of": {"face": "(1 0 1)", "terminations": ["In, with In at 0.47 Å and RhIn at 1.24 Å beneath it as cut", "La, with In at 0.77 Å beneath it as cut"]}, "method": {"name": "r²SCAN on a slab", "program": "dft", "known_error": "In our r²SCAN tests, work functions were 0.2 eV too low on average and up to 0.7 (37 faces of 16 crystals), and five elements' mean surface energies within 21% of measurement; compounds' are untested."}, "notes": ["The surface stress is rough: in our test on one face of a metal, it went from 0.8 to 1.9 N/m with the mesh and the thickness.", "The cut breaks 16.6 In–In (2.93 to 3.33 Å), 14.2 La–In (3.33 Å) and 4.7 Rh–In (2.77 Å) bonds per nm², for the two new faces together.", "The slab's two sides differ, so its energy and stress are their means, and any pair of numbers is in the order of the terminations.", "The slab is bare and stoichiometric. A learned potential (PET-OMat) chose its cut and starting positions, from which r²SCAN relaxed it, with its middle held. A reconstruction may have been missed, and no other thickness was tried."], "structure": {"cell": {"a": 4.704, "c": 7.646}, "sites": [["La", "1a", 0, 0, 0], ["Rh", "1b", 0, 0, 0.5], ["In", "1c", 0.5, 0.5, 0], ["In", "4i", 0, 0.5, 0.3084]], "relaxed_in": "r²SCAN", "starting_structure": "a calculated one from the Materials Project", "slab": {"atoms": 28, "thickness_A": 16.0, "surface_cell": {"a": 4.7, "b": 8.98, "gamma": 90.0}}}, "values": {"mean_surface_energy_J_per_m2": 1.01, "work_function_eV": [4.12, 2.69], "mean_tensile_surface_stress_averaged_over_directions_N_per_m": 1.3, "outer_atoms_move_out_from_slab_middle_A": [{"In": 0.01}, {"La": -0.13}]}, "ground_state": {"method": "r²SCAN", "program": "dft", "energy_above_hull_meV_per_atom": 0, "magnetic_order": "none"}, "notes_on_the_results": {"notes": ["Another cut of this face gives 1.01 J/m²."]}, "run_times": {"this_property": ["The learned potential PET-OMat, first guess at the structure, which DFT may not use (7 atoms): 11 s on 4 vCPUs (AMD EPYC).", "The learned potential PET-OMat, screening and relaxations of candidate slabs, 4 runs (at most 112 atoms): from 26 s (1 face) to 2.5 min (13 faces) on 16 vCPUs, summing to 4.1 min.", "r²SCAN relaxation in a fixed cell, 5 runs (cell with vacuum): from 15 s (14 atoms, 64 k-points, 5 steps) to 2.1 min (56 atoms, 20 k-points, 5 steps) on 16 vCPUs (AMD EPYC), summing to 5.5 min.", "r²SCAN single point, 4 runs: from 29 s (7 atoms, 1,296 k-points) to 68 s (7 atoms, 1,428 k-points) on 4 vCPUs (AMD EPYC), summing to 3.2 min.", "r²SCAN single point, 6 runs: from 23 s (14 atoms, 672 k-points) to 2.0 min (56 atoms, 42 k-points, cell with vacuum) on 16 vCPUs (AMD EPYC), summing to 6.0 min.", "Together these used 4.4 vCPU-hours.", "These runs were for 5 cuts of its faces together."]}}